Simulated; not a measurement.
{"formula": "InOF", "space_group": "Pmmn", "property": "relaxed structure and formation energy", "method": {"name": "r²SCAN+rVV10", "program": "dft", "known_error": "On layered crystals in our tests, it missed measured formation enthalpies by 0.08 eV per atom and volumes by 1.9% on average; but in 131 F-rich crystals, r²SCAN+rVV10, mostly without a U, made every volume smaller than the measured one, by 6% on average. Its competing phases and elements may have used any of our builds. Put on one zero, their energies agreed within 0.13 meV per atom in nine of ten, but about one magnetic run in fifty ended in another state."}, "notes": ["The hull is built from a list of measured and predicted phases of these elements, in the same method. Most of those were relaxed by a learned potential and then loosely by DFT, which in a few left the potential's cell as it was.", "The formation energy is relative to fcc In, O₂ molecules and F₂ molecules.", "The gap of an oxide of Zn, Cd, In or tetravalent Sn in r²SCAN+rVV10 is often half the real one."], "caution": "Some of these results are doubtful; see the notes after them.", "values": {"formation_energy_eV_per_atom": -2.287, "energy_above_hull_meV_per_atom": 70, "cohesive_energy_eV_per_atom": 4.41, "band_gap_eV": 2.09, "gap_is_direct": false, "least_direct_gap_eV": 2.27, "density_g_per_cm3": 6.51, "volume_Å3_per_atom": 12.74, "magnetic_order": "none", "dimensions_of_bonding": 2, "is_polar": false, "nearest_neighbours_Å": {"In–O": 2.11, "In–F": 2.14}, "neighbours": {"In": "4 O (2 at 2.11 and 2 at 2.23 Å) and 2 F at 2.14 Å [InO₄F₂ octahedron, angles 78 to 105°]", "O": "4 In (2 at 2.11 and 2 at 2.23 Å)", "F": "2 In at 2.14 Å (105° apart)"}, "shortest_distances_of_other_pairs_Å": {"In–In": 3.35}, "lowest_mixture_of_other_formulas": [{"formula": "In2OF4", "space_group": "C2/c", "share_of_atoms": 0.583, "formation_energy_eV_per_atom": -2.647, "structure_is_from": "our own calculations"}, {"formula": "In2O3", "space_group": "Ia-3", "share_of_atoms": 0.417, "formation_energy_eV_per_atom": -1.909, "structure_is_from": "the Materials Project"}], "energy_above_that_mixture_meV_per_atom": 53}, "measured": ["Measured on InOF (Fddd): density 6.6 g/cm³.", "Measured on InOF (Fddd): volume 12.48 Å³/atom (diffraction)."], "structure": {"origin_choice": 2, "cell": {"a": 3.394, "b": 4.038, "c": 5.577}, "sites": [["In", "2a", 0.25, 0.25, 0.1849], ["O", "2b", 0.25, 0.75, 0.0751], ["F", "2b", 0.25, 0.75, 0.5799]], "relaxed_in": "r²SCAN+rVV10", "before_relaxation": {"source": "a guess, made by putting other elements into a known structure and scaling its cell", "space_group": "Pmmn", "origin_choice": 2, "cell": {"a": 3.14, "b": 3.628, "c": 7.438}, "sites": [["In", "2a", 0.25, 0.25, 0.1185], ["O", "2b", 0.25, 0.75, 0.0445], ["F", "2b", 0.25, 0.75, 0.6671]]}}, "notes_on_the_results": {"notes": ["DFT reaches this structure both by itself and after a learned potential has taken the relaxation's first steps. No distortion of lower symmetry was looked for, except any that an order of spins or orbitals brings, so the crystal may be unstable against one.", "The crystal's relaxation moved far from the starting structure.", "Through its 4 O and 2 F, In shares edges with 6 In, and corners with 2 In (In–O–In 146°).", "The strongest bonds, judged by their lengths, form layers, and the shortest contact between those is F–F at 2.78 Å.", "The crystal lies 70 meV per atom above another structure of this formula, one from the Materials Project in space group Fddd. That structure has a formation energy of −2.357 eV per atom and 12.5 Å³ per atom, and is listed with 12 atoms in its primitive cell. On its own mesh of k-points, that structure's gap is 2.2 eV in r²SCAN+rVV10.", "No moments survive from a start with parallel spins.", "The band gap is indirect, from a point near k = (0.36, 0.44, 0.47) to Γ. The least direct gap lies at Γ. Here k is in the reciprocal axes of the conventional cell."]}, "run_times": {"relaxation_and_ground_state": ["The learned potential PET-MAD, first guess at the structure, which DFT may not use (6 atoms): 17 s on 4 vCPUs (Intel Xeon).", "r²SCAN+rVV10 single point, 2 runs (6 atoms, 120 k-points, spin-polarised): 12 to 13 s each on 4 vCPUs (Intel Xeon).", "r²SCAN+rVV10 relaxation, 3 runs (6 atoms): from 5 s (72 k-points, 5 steps) to 20 s (120 k-points, 10 steps) on 4 vCPUs, summing to 36 s.", "r²SCAN+rVV10 relaxation (6 atoms, 480 k-points, 2 steps): 9 s on 16 vCPUs (AMD EPYC).", "r²SCAN+rVV10 single point with band energies, 2 runs (6 atoms, 120 k-points): 6 s (bands at 24 k-points) and 9 s (bands at 149 k-points) on 4 vCPUs (Intel Xeon).", "Together these used 8.6 vCPU-minutes."]}}